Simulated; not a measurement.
{"material": "amorphous SiO₂/largely crystalline HfO₂ with an oxide layer of 75% B and 25% Ga", "family": "dipole layers between amorphous silica and largely crystalline hafnia", "design": {"dopant": "B", "codopant": "Ga", "share": 25}, "added_cations_1e14_per_cm2": {"B": 5.44, "Ga": 1.81}, "method": "Learned potentials made this structure. NEP89 quenched the two films, and PET-MAD relaxed them, and then, with every mass set to 25 u, melted the middle of the stack at 5000 K, held it at 3200 K for 4.5 ps, cooled it to 1400 K in 9 ps and then to 100 K, and relaxed it. r²SCAN at 500 eV (PAW, Γ point, dipole correction) then relaxed it for up to 12 steps, towards 0.12 eV/Å. Atoms tagged 0 stayed where the potentials put them, and those tagged 2 moved as one body. The undoped stacks' and crystalline oxides' values were calculated beforehand in the DFT code, with the same PAW files. A threshold shift is the vacuum step of a blank, which is the same stack with a layer of HfO₂, less this stack's.", "check_against_measurements": "This method missed its check: for six elements, differences between mean shifts were 0.32 V off, where 0.25 was allowed and predicting no change gives 0.44. That supports a large change's direction, and not its size. The other quantities are unchecked. No measured shift was compared for B. No measured shift was compared for Ga.", "limits": "There is no silicon channel, gate metal or fixed charge, and the layer was put at the interface by hand. The potentials have no explicit long-range electrostatics. PET-MAD's energies favour large dipoles more than r²SCAN's do, so it probably exaggerates differences between layers. The slab's free faces can set its gap. The melt's height is fixed by an assumed volume for each oxide, which the added thickness mostly repeats.", "note": "This is one small glass. Its step scatters from glass to glass by 0.6 to 1.2 V, depending on the layer, so only the mean of many is a prediction. A state's shares are as the DFT code divides it among the atoms, and another division would give other shares.", "zero_of_the_shifts": "The blank only adds HfO₂ to HfO₂, which should shift nothing, yet its vacuum step lies 0.26 ± 0.05 V from that of the stack with no layer, for an unknown cause. So the zero of these shifts is unsure by about that much, and those from the blank were mostly more negative than the measured ones.", "threshold_shift_of_all_cells_V": {"mean": 0.026, "standard_error": 0.08, "cells": 128, "mean_from_the_stack_with_no_layer": 0.29}, "r2SCAN": {"vacuum_step_hafnia_less_silica_eV": -1.009, "slab_gap_eV": 4.095, "highest_filled_state_shares": {"O": 0.96, "Si": 0.0, "Hf": 0.03, "B": 0.0, "Ga": 0.01}, "lowest_empty_state_shares": {"O": 0.46, "Si": 0.01, "Hf": 0.47, "B": 0.02, "Ga": 0.03}, "threshold_shift_V": -0.636, "largest_force_left_eV_per_angstrom": 0.085, "dopants": {"B": {"effective_coordination_number": 2.94, "oxygen_bond_angstrom": 1.372, "share_of_its_oxygens_on_Si": 0.19, "share_of_its_oxygens_on_Hf": 0.69}, "Ga": {"effective_coordination_number": 4.08, "oxygen_bond_angstrom": 1.886, "share_of_its_oxygens_on_Si": 0.22, "share_of_its_oxygens_on_Hf": 0.78}}, "Si_O_Si_bridges": 44, "oxygens_on_one_Si": 8, "O_O_bonds": 0}, "structure_from_the_learned_potentials": {"cell_angstrom": [10.5, 10.5, 29.0], "elements": "O O O O O O Si Si Si O O O Si O Si Si Si Si O O O O O Si O O O Si O O Si O O O Si O O O Si O O Si O O O O O Si Si O Si O O O O O Si O O Si O Si O Si Si Si O O Si O O O O Hf Hf O Hf Hf O O Hf O O O Hf O O O O O O O Hf O Hf O O O O O Hf Hf O O O Hf Hf Hf O Hf O Hf O O O Hf O Hf O O O O O Hf O O O O O Hf O O Hf O Hf O O O Hf O O Hf Hf O O O O B B B Ga B O O O O O O O B Ga O B O", "tags": "11001100000011010001100001110101101101101100000100001011100001010101011112222112122221212122212121222122211211112112121221211112221211111111221211111111111111111111", "positions_angstrom": [[4.813, 5.763, 13.208], [2.403, 6.539, 13.103], [2.245, 6.961, 6.197], [9.739, 0.756, 5.41], [9.608, 2.386, 9.926], [6.894, 10.084, 10.531], [4.377, 3.445, 6.978], [8.325, 4.834, 6.759], [2.793, 5.748, 7.125], [3.972, 4.904, 6.346], [1.731, 2.239, 9.048], [9.006, 8.667, 5.738], [3.914, 9.227, 11.464], [3.872, 7.964, 10.462], [6.05, 4.673, 8.986], [7.277, 0.258, 11.949], [5.438, 9.182, 6.815], [8.047, 7.608, 6.535], [8.058, 1.578, 7.181], [0.86, 3.017, 14.372], [3.416, 5.429, 10.912], [2.16, 9.079, 7.948], [0.265, 2.458, 6.987], [9.608, 6.411, 8.77], [4.755, 3.789, 8.539], [7.06, 3.724, 9.89], [6.173, 8.22, 15.114], [0.872, 9.427, 11.711], [3.973, 8.956, 6.139], [8.828, 4.061, 11.738], [6.451, 1.424, 7.059], [7.695, 1.768, 11.593], [1.214, 2.219, 11.692], [10.213, 9.863, 7.617], [9.988, 5.099, 11.341], [0.657, 4.376, 10.449], [1.187, 9.284, 5.54], [5.614, 6.049, 9.677], [1.869, 2.634, 13.114], [9.506, 5.06, 7.871], [9.376, 6.223, 10.35], [0.83, 6.834, 13.372], [5.422, 9.258, 8.458], [1.712, 4.614, 7.597], [3.032, 2.526, 6.865], [6.487, 8.022, 6.408], [5.645, 2.652, 6.347], [4.051, 6.5, 9.875], [9.346, 2.083, 6.321], [3.34, 6.514, 8.438], [2.411, 8.58, 6.412], [6.914, 4.845, 7.606], [4.775, 8.781, 12.738], [8.411, 7.38, 8.144], [0.514, 9.484, 10.119], [8.496, 9.828, 12.591], [0.69, 2.752, 10.249], [0.404, 7.352, 8.541], [8.251, 6.157, 5.822], [1.647, 2.975, 7.619], [6.047, 0.08, 6.255], [3.39, 5.374, 12.529], [5.942, 1.275, 8.592], [8.251, 2.97, 10.698], [10.173, 9.781, 5.996], [5.663, 10.447, 9.519], [8.738, 3.546, 5.837], [4.436, 0.008, 10.58], [0.667, 8.96, 8.561], [6.349, 0.348, 13.263], [0.391, 8.053, 12.404], [2.434, 9.636, 11.906], [5.707, 9.013, 20.025], [2.031, 4.482, 22.057], [9.028, 4.476, 22.063], [0.279, 0.34, 21.766], [0.284, 7.065, 23.159], [10.39, 6.579, 16.806], [0.923, 1.898, 19.339], [7.282, 5.591, 21.779], [4.343, 9.306, 16.339], [7.282, 0.342, 21.772], [5.534, 5.922, 23.59], [0.264, 3.062, 21.575], [3.78, 1.812, 23.158], [8.488, 6.295, 16.633], [2.029, 0.672, 23.576], [3.54, 9.945, 18.042], [5.528, 3.11, 23.543], [2.158, 4.276, 19.973], [2.039, 8.365, 23.522], [3.798, 8.314, 21.57], [0.275, 1.814, 23.158], [5.67, 0.24, 16.008], [3.789, 7.067, 23.158], [8.957, 4.015, 19.916], [9.035, 8.363, 23.536], [9.185, 0.418, 14.573], [2.035, 5.926, 23.582], [2.023, 3.112, 23.525], [5.534, 9.727, 22.054], [0.722, 7.87, 19.546], [9.031, 0.667, 23.583], [3.784, 0.342, 21.764], [5.539, 8.364, 23.533], [7.155, 2.855, 19.441], [7.078, 10.079, 14.925], [5.534, 4.476, 22.066], [3.674, 7.416, 15.443], [1.802, 0.641, 18.223], [2.972, 9.942, 15.058], [6.922, 7.381, 17.16], [5.526, 0.667, 23.581], [0.281, 5.926, 18.669], [10.456, 0.545, 17.218], [7.278, 1.813, 23.165], [1.614, 9.759, 19.735], [9.03, 9.726, 22.056], [7.805, 9.176, 16.866], [9.037, 5.92, 23.587], [3.788, 3.063, 21.577], [7.325, 7.475, 19.167], [3.786, 5.589, 21.774], [8.972, 10.12, 18.248], [5.083, 5.656, 16.128], [5.396, 1.846, 19.547], [1.943, 1.342, 15.951], [9.022, 3.11, 23.541], [7.276, 3.06, 21.58], [2.033, 9.731, 22.05], [9.233, 9.304, 19.969], [0.281, 5.588, 21.773], [4.024, 3.221, 19.573], [2.843, 3.91, 12.936], [10.206, 2.004, 15.79], [4.246, 3.54, 15.446], [0.474, 3.506, 17.074], [8.123, 1.246, 18.793], [2.454, 3.447, 16.254], [2.574, 7.354, 19.295], [0.278, 8.313, 21.573], [7.287, 7.067, 23.165], [0.338, 3.788, 19.269], [7.288, 8.312, 21.575], [7.012, 3.682, 17.63], [5.542, 4.408, 19.927], [5.03, 7.875, 17.709], [9.506, 10.44, 13.311], [6.823, 8.203, 20.161], [3.753, 6.191, 16.076], [4.006, 8.45, 19.256], [2.567, 0.695, 14.856], [0.016, 5.581, 12.762], [10.479, 8.346, 17.69], [0.483, 6.968, 14.928], [2.728, 1.378, 13.686], [0.218, 0.052, 12.737], [8.436, 2.703, 15.978], [3.065, 2.527, 17.886], [5.3, 4.356, 15.611], [4.861, 7.433, 13.916], [2.666, 5.48, 16.48], [7.349, 3.459, 16.351], [6.572, 3.966, 15.338]]}, "structure_after_r2SCAN": {"cell_angstrom": [10.5, 10.5, 29.0], "elements": "O O O O O O Si Si Si O O O Si O Si Si Si Si O O O O O Si O O O Si O O Si O O O Si O O O Si O O Si O O O O O Si Si O Si O O O O O Si O O Si O Si O Si Si Si O O Si O O O O Hf Hf O Hf Hf O O Hf O O O Hf O O O O O O O Hf O Hf O O O O O Hf Hf O O O Hf Hf Hf O Hf O Hf O O O Hf O Hf O O O O O Hf O O O O O Hf O O Hf O Hf O O O Hf O O Hf Hf O O O O B B B Ga B O O O O O O O B Ga O B O", "tags": "11001100000011010001100001110101101101101100000100001011100001010101011112222112122221212122212121222122211211112112121221211112221211111111221211111111111111111111", "positions_angstrom": [[4.878, 5.785, 13.138], [2.44, 6.492, 13.036], [2.245, 6.961, 6.197], [9.739, 0.756, 5.41], [9.612, 2.416, 9.877], [6.922, 10.046, 10.483], [4.377, 3.445, 6.978], [8.325, 4.834, 6.759], [2.793, 5.748, 7.125], [3.972, 4.904, 6.346], [1.731, 2.239, 9.048], [9.006, 8.667, 5.738], [3.928, 9.257, 11.423], [3.886, 7.996, 10.418], [6.05, 4.673, 8.986], [7.301, 0.243, 11.889], [5.438, 9.182, 6.815], [8.047, 7.608, 6.535], [8.058, 1.578, 7.181], [0.975, 3.081, 14.253], [3.469, 5.439, 10.852], [2.16, 9.079, 7.948], [0.265, 2.458, 6.987], [9.608, 6.411, 8.77], [4.755, 3.789, 8.539], [7.06, 3.737, 9.892], [6.211, 8.284, 15.01], [0.893, 9.444, 11.68], [3.973, 8.956, 6.139], [8.851, 4.035, 11.734], [6.451, 1.424, 7.059], [7.722, 1.744, 11.524], [1.225, 2.205, 11.642], [10.213, 9.863, 7.617], [9.987, 5.096, 11.333], [0.667, 4.388, 10.44], [1.187, 9.284, 5.54], [5.648, 6.079, 9.638], [1.963, 2.641, 13.009], [9.506, 5.06, 7.871], [9.36, 6.214, 10.345], [0.883, 6.835, 13.298], [5.422, 9.258, 8.458], [1.712, 4.614, 7.597], [3.032, 2.526, 6.865], [6.487, 8.022, 6.408], [5.645, 2.652, 6.347], [4.091, 6.534, 9.845], [9.346, 2.083, 6.321], [3.34, 6.514, 8.438], [2.411, 8.58, 6.412], [6.914, 4.845, 7.606], [4.796, 8.804, 12.68], [8.411, 7.38, 8.144], [0.509, 9.515, 10.097], [8.527, 9.837, 12.543], [0.688, 2.767, 10.224], [0.404, 7.352, 8.541], [8.251, 6.157, 5.822], [1.647, 2.975, 7.619], [6.047, 0.08, 6.255], [3.466, 5.37, 12.461], [5.942, 1.275, 8.592], [8.258, 2.975, 10.672], [10.173, 9.781, 5.996], [5.679, 10.447, 9.506], [8.738, 3.546, 5.837], [4.458, 0.046, 10.561], [0.667, 8.96, 8.561], [6.347, 0.353, 13.171], [0.442, 8.044, 12.325], [2.45, 9.666, 11.857], [5.797, 9.195, 19.814], [2.112, 4.681, 21.843], [9.11, 4.675, 21.849], [0.361, 0.539, 21.551], [0.366, 7.264, 22.944], [10.388, 6.686, 16.681], [1.049, 2.055, 19.164], [7.364, 5.79, 21.564], [4.361, 9.364, 16.229], [7.364, 0.541, 21.558], [5.615, 6.12, 23.375], [0.345, 3.261, 21.36], [3.862, 2.011, 22.944], [8.506, 6.369, 16.468], [2.111, 0.871, 23.361], [3.614, 10.057, 17.92], [5.609, 3.309, 23.328], [2.246, 4.458, 19.766], [2.121, 8.564, 23.307], [3.88, 8.513, 21.355], [0.357, 2.013, 22.943], [5.66, 0.315, 15.886], [3.87, 7.266, 22.943], [9.035, 4.171, 19.698], [9.116, 8.562, 23.321], [9.186, 0.498, 14.503], [2.116, 6.124, 23.367], [2.104, 3.311, 23.31], [5.616, 9.926, 21.839], [0.771, 8.014, 19.366], [9.112, 0.866, 23.369], [3.865, 0.541, 21.549], [5.62, 8.562, 23.319], [7.243, 3.02, 19.217], [7.094, 10.149, 14.854], [5.615, 4.675, 21.852], [3.716, 7.464, 15.334], [1.877, 0.774, 18.056], [2.953, 9.957, 14.977], [6.93, 7.42, 17.019], [5.607, 0.866, 23.366], [0.333, 6.062, 18.518], [10.516, 0.671, 17.081], [7.36, 2.012, 22.951], [1.666, 9.904, 19.555], [9.111, 9.925, 21.842], [7.82, 9.243, 16.72], [9.119, 6.119, 23.373], [3.87, 3.262, 21.362], [7.395, 7.596, 19.005], [3.868, 5.788, 21.559], [9.003, 10.236, 18.041], [5.211, 5.771, 16.017], [5.484, 2.042, 19.377], [2.019, 1.416, 15.842], [9.103, 3.309, 23.326], [7.358, 3.259, 21.366], [2.114, 9.93, 21.835], [9.274, 9.494, 19.777], [0.362, 5.787, 21.558], [4.115, 3.421, 19.361], [2.963, 3.881, 12.809], [10.274, 2.129, 15.671], [4.344, 3.688, 15.261], [0.566, 3.636, 16.899], [8.178, 1.407, 18.525], [2.56, 3.543, 16.077], [2.614, 7.497, 19.127], [0.36, 8.512, 21.358], [7.368, 7.266, 22.95], [0.433, 3.936, 19.092], [7.37, 8.51, 21.36], [7.061, 3.846, 17.404], [5.623, 4.616, 19.698], [5.045, 7.933, 17.592], [9.518, 10.475, 13.271], [6.9, 8.376, 19.967], [3.862, 6.271, 16.012], [4.065, 8.572, 19.139], [2.602, 0.724, 14.764], [0.02, 5.591, 12.745], [10.485, 8.47, 17.523], [0.574, 7.027, 14.846], [2.804, 1.382, 13.585], [0.246, 0.051, 12.722], [8.526, 2.871, 15.786], [3.174, 2.645, 17.695], [5.407, 4.493, 15.418], [4.921, 7.458, 13.84], [2.814, 5.54, 16.452], [7.435, 3.628, 16.13], [6.676, 4.124, 15.098]]}, "run_times": ["melt and quench of 2 cells with the learned potential PET-MAD, 64 runs (164 atoms): 2,203 to 5,410 s each on 4 vCPUs (AMD EPYC, Intel Xeon).", "r²SCAN relaxation, 128 runs (164 atoms): 99 to 746 s each on 16 vCPUs (AMD EPYC, Intel Xeon).", "HSE06 single point, 4 runs (164 atoms): 382 to 985 s each on 16 vCPUs (AMD EPYC, Intel Xeon)."]}